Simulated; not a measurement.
{"material": "amorphous Hf₀.₉Sr₀.₁O₁.₁₆N₀.₅ on GaN", "family": "amorphous insulators on GaN and silicon carbide", "design": {"channel": "GaN", "host": "Hf", "guest": "Sr", "share": 0.1, "nitrogen": 0.3}, "what": "one periodic stack of amorphous Hf₀.₉Sr₀.₁O₁.₁₆N₀.₅ and GaN(0001), with two interfaces", "formula": "Ga120Hf36Sr4H18N142O52", "method": "Quenched from the melt with the learned potential PET-MAD, and partly relaxed in r²SCAN with the channel's inner planes held. The barriers use this stack's line-up, HSE06 edges for the channel, and dielectric-dependent PBE0 edges for the vibrating glass. The channel is two mirrored halves, whose backs are capped with hydrogen and face each other across a gap.", "check_against_measurements": {"summary": "Barriers for holes were compared with 18 photoemission values from three groups, mostly of simple oxides on GaN. A change of insulator within one group's values was 0.63 eV off, against 1.03 eV for predicting no change, but among the metal oxides alone it was hardly better than predicting no change. Barriers for electrons failed the same check (1.6 eV off, no better than no change), and oxynitrides, the interface's own dipole and the other properties are unchecked.", "properties": {"barrier for holes": {"bar": "missed, with an error in a change of 0.63 eV, where 0.5 was allowed and predicting no change gives 1.03", "least_change_taken_as_resolved": "0.65 eV"}}, "failed": {"barrier for electrons": "an error in a change of 1.63 eV, against a bar of 0.50 and 1.60 for predicting no change"}}, "known_limit": "Against 12 measured cases on GaN and SiC, ten of this method's conduction edges were within about 0.8 eV, as often high as low. MgO's was about 3 eV too low, and that of an oxide of Al and Ti 1.5 eV too high. So a change in the barrier for electrons between insulators was no better than predicting none.", "caveats": ["By our own rule, a cell is partly crystallised if its cations' strongest Bragg peak is over half a perfect crystal's. Glassy ones have 0.15 to 0.4 of it, and some lie between.", "The hybrid's gaps of these glasses can miss those of real films by about 2 eV either way. Silica's is 9.9 eV against a measured 8.9 (Afanas'ev and Stesmans, 2000), and MgO's barriers on GaN are 2.3 eV for holes and 0.1 for electrons, against a measured 1.2 and 2.8 (Supardan and colleagues, 2019)."], "against_photoemission": "This very pair wasn't compared. In the check's HfO₂ on GaN, the barrier for holes is 0.31 eV above the median of 2 series of measurements (whose values span 1.3 eV). Nitrogen moves the valence edge, and this design may miss by another amount.", "quench_ps": 13.8, "partly_crystallised": false, "strongest_bragg_peak_of_the_cations": 0.416, "barriers_ev": {"electrons": 1.429, "holes": -0.356}, "r2scan_gap_at_one_k_point_ev": 1.483, "largest_force_left_ev_angstrom": 0.062, "structure_from_learned_potential": {"lattice_angstrom": [[9.567, 5.524, 0.0], [-9.567, 5.524, 0.0], [0.0, 0.0, 45.796]], "sites_fractional": [["Ga", 0.0023, 0.5016, 0.6107], ["Ga", 0.1642, 0.8368, 0.6121], ["Ga", 0.9993, 0.0025, 0.6136], ["Ga", 0.1645, 0.3347, 0.6138], ["Ga", 0.3328, 0.6707, 0.6121], ["Ga", 0.3309, 0.1702, 0.6125], ["Ga", 0.4972, 0.5016, 0.6117], ["Ga", 0.6653, 0.8362, 0.6123], ["Ga", 0.5022, 0.0041, 0.6124], ["Ga", 0.6647, 0.3324, 0.6115], ["Ga", 0.8324, 0.6717, 0.6114], ["Ga", 0.8322, 0.1701, 0.6131], ["N", 0.1668, 0.6712, 0.5981], ["N", 0.3334, 0.0035, 0.5998], ["N", 0.1642, 0.1683, 0.5989], ["N", 0.3311, 0.5017, 0.5988], ["N", 0.4996, 0.8364, 0.5983], ["N", 0.4983, 0.3356, 0.5984], ["N", 0.6643, 0.668, 0.5987], ["N", 0.8333, 0.002, 0.5996], ["N", 0.6658, 0.1683, 0.5976], ["N", 0.8331, 0.5032, 0.599], ["N", 0.9984, 0.8369, 0.5985], ["N", 0.0007, 0.3349, 0.598], ["Ga", 0.167, 0.6673, 0.5556], ["Ga", 0.3338, 0.0007, 0.5562], ["Ga", 0.1661, 0.1669, 0.5562], ["Ga", 0.3325, 0.4998, 0.556], ["Ga", 0.5001, 0.8338, 0.5558], ["Ga", 0.4996, 0.3335, 0.5557], ["Ga", 0.6661, 0.6668, 0.5557], ["Ga", 0.8337, 0.0005, 0.5564], ["Ga", 0.6668, 0.1666, 0.5555], ["Ga", 0.8333, 0.5003, 0.5558], ["Ga", 0.0, 0.8343, 0.5557], ["Ga", 0.0003, 0.3331, 0.5558], ["N", 0.0, 0.5, 0.542], ["N", 0.1667, 0.8333, 0.542], ["N", 0.0, 0.0, 0.542], ["N", 0.1667, 0.3333, 0.542], ["N", 0.3333, 0.6667, 0.542], ["N", 0.3333, 0.1667, 0.542], ["N", 0.5, 0.5, 0.542], ["N", 0.6667, 0.8333, 0.542], ["N", 0.5, 0.0, 0.542], ["N", 0.6667, 0.3333, 0.542], ["N", 0.8333, 0.6667, 0.542], ["N", 0.8333, 0.1667, 0.542], ["Ga", 0.0, 0.5, 0.4992], ["Ga", 0.1667, 0.8333, 0.4992], ["Ga", 0.0, 0.0, 0.4992], ["Ga", 0.1667, 0.3333, 0.4992], ["Ga", 0.3333, 0.6667, 0.4992], ["Ga", 0.3333, 0.1667, 0.4992], ["Ga", 0.5, 0.5, 0.4992], ["Ga", 0.6667, 0.8333, 0.4992], ["Ga", 0.5, 0.0, 0.4992], ["Ga", 0.6667, 0.3333, 0.4992], ["Ga", 0.8333, 0.6667, 0.4992], ["Ga", 0.8333, 0.1667, 0.4992], ["N", 0.1667, 0.6667, 0.4853], ["N", 0.3333, 1.0, 0.4853], ["N", 0.1667, 0.1667, 0.4853], ["N", 0.3333, 0.5, 0.4853], ["N", 0.5, 0.8333, 0.4853], ["N", 0.5, 0.3333, 0.4853], ["N", 0.6667, 0.6667, 0.4853], ["N", 0.8333, 1.0, 0.4853], ["N", 0.6667, 0.1667, 0.4853], ["N", 0.8333, 0.5, 0.4853], ["N", 0.0, 0.8333, 0.4853], ["N", 1.0, 0.3333, 0.4853], ["Ga", 0.1667, 0.6667, 0.4425], ["Ga", 0.3333, 1.0, 0.4425], ["Ga", 0.1667, 0.1667, 0.4425], ["Ga", 0.3333, 0.5, 0.4425], ["Ga", 0.5, 0.8333, 0.4425], ["Ga", 0.5, 0.3333, 0.4425], ["Ga", 0.6667, 0.6667, 0.4425], ["Ga", 0.8333, 1.0, 0.4425], ["Ga", 0.6667, 0.1667, 0.4425], ["Ga", 0.8333, 0.5, 0.4425], ["Ga", 0.0, 0.8333, 0.4425], ["Ga", 1.0, 0.3333, 0.4425], ["N", 0.0, 0.5, 0.4286], ["N", 0.1667, 0.8333, 0.4286], ["N", 0.0, 0.0, 0.4286], ["N", 0.1667, 0.3333, 0.4286], ["N", 0.3333, 0.6667, 0.4286], ["N", 0.3333, 0.1667, 0.4286], ["N", 0.5, 0.5, 0.4286], ["N", 0.6667, 0.8333, 0.4286], ["N", 0.5, 0.0, 0.4286], ["N", 0.6667, 0.3333, 0.4286], ["N", 0.8333, 0.6667, 0.4286], ["N", 0.8333, 0.1667, 0.4286], ["Ga", 0.0, 0.5, 0.3858], ["Ga", 0.1667, 0.8333, 0.3858], ["Ga", 0.0, 0.0, 0.3858], ["Ga", 0.1667, 0.3333, 0.3858], ["Ga", 0.3333, 0.6667, 0.3858], ["Ga", 0.3333, 0.1667, 0.3858], ["Ga", 0.5, 0.5, 0.3858], ["Ga", 0.6667, 0.8333, 0.3858], ["Ga", 0.5, 0.0, 0.3858], ["Ga", 0.6667, 0.3333, 0.3858], ["Ga", 0.8333, 0.6667, 0.3858], ["Ga", 0.8333, 0.1667, 0.3858], ["N", 0.1667, 0.6667, 0.3718], ["N", 0.3333, 1.0, 0.3718], ["N", 0.1667, 0.1667, 0.3718], ["N", 0.3333, 0.5, 0.3718], ["N", 0.5, 0.8333, 0.3718], ["N", 0.5, 0.3333, 0.3718], ["N", 0.6667, 0.6667, 0.3718], ["N", 0.8333, 1.0, 0.3718], ["N", 0.6667, 0.1667, 0.3718], ["N", 0.8333, 0.5, 0.3718], ["N", 0.0, 0.8333, 0.3718], ["N", 1.0, 0.3333, 0.3718], ["H", 0.3333, 1.0, 0.3496], ["H", 0.1667, 0.1667, 0.3496], ["H", 0.3333, 0.5, 0.3496], ["H", 0.5, 0.8333, 0.3496], ["H", 0.6667, 0.6667, 0.3496], ["H", 0.6667, 0.1667, 0.3496], ["H", 0.8333, 0.5, 0.3496], ["H", 0.0, 0.8333, 0.3496], ["H", 1.0, 0.3333, 0.3496], ["Ga", 0.0033, 0.5062, 0.9963], ["Ga", 0.1703, 0.8375, 0.0087], ["Ga", 0.0092, 0.0135, 0.9994], ["Ga", 0.1733, 0.3328, 0.9998], ["Ga", 0.3399, 0.6693, 0.0001], ["Ga", 0.3403, 0.167, 0.9945], ["Ga", 0.5105, 0.4999, 0.0003], ["Ga", 0.6687, 0.8309, 0.9988], ["Ga", 0.5025, 0.9954, 0.002], ["Ga", 0.6693, 0.3299, 0.9954], ["Ga", 0.8386, 0.6688, 0.997], ["Ga", 0.8343, 0.162, 0.0096], ["N", 0.1702, 0.6679, 0.0135], ["N", 0.3386, 0.0036, 0.0144], ["N", 0.1789, 0.1709, 0.014], ["N", 0.3386, 0.5015, 0.0135], ["N", 0.5042, 0.8318, 0.0152], ["N", 0.5041, 0.3277, 0.0129], ["N", 0.6746, 0.6689, 0.0143], ["N", 0.8358, 0.9966, 0.0158], ["N", 0.6683, 0.1668, 0.0141], ["N", 0.835, 0.4991, 0.012], ["N", 0.0024, 0.8383, 0.0135], ["N", 0.0027, 0.335, 0.0124], ["Ga", 0.1671, 0.6647, 0.0573], ["Ga", 0.3356, 0.0036, 0.0575], ["Ga", 0.1693, 0.1673, 0.0562], ["Ga", 0.335, 0.5002, 0.0563], ["Ga", 0.5009, 0.8326, 0.0571], ["Ga", 0.5001, 0.3319, 0.0555], ["Ga", 0.6677, 0.6667, 0.0563], ["Ga", 0.8331, 0.9967, 0.0581], ["Ga", 0.665, 0.1681, 0.0576], ["Ga", 0.8326, 0.4996, 0.0551], ["Ga", 0.9972, 0.8332, 0.0571], ["Ga", 0.0031, 0.3363, 0.057], ["N", 0.0, 0.5, 0.0707], ["N", 0.1667, 0.8333, 0.0707], ["N", 0.0, 0.0, 0.0707], ["N", 0.1667, 0.3333, 0.0707], ["N", 0.3333, 0.6667, 0.0707], ["N", 0.3333, 0.1667, 0.0707], ["N", 0.5, 0.5, 0.0707], ["N", 0.6667, 0.8333, 0.0707], ["N", 0.5, 0.0, 0.0707], ["N", 0.6667, 0.3333, 0.0707], ["N", 0.8333, 0.6667, 0.0707], ["N", 0.8333, 0.1667, 0.0707], ["Ga", 0.0, 0.5, 0.1134], ["Ga", 0.1667, 0.8333, 0.1134], ["Ga", 0.0, 0.0, 0.1134], ["Ga", 0.1667, 0.3333, 0.1134], ["Ga", 0.3333, 0.6667, 0.1134], ["Ga", 0.3333, 0.1667, 0.1134], ["Ga", 0.5, 0.5, 0.1134], ["Ga", 0.6667, 0.8333, 0.1134], ["Ga", 0.5, 0.0, 0.1134], ["Ga", 0.6667, 0.3333, 0.1134], ["Ga", 0.8333, 0.6667, 0.1134], ["Ga", 0.8333, 0.1667, 0.1134], ["N", 0.1667, 0.6667, 0.1274], ["N", 0.3333, 1.0, 0.1274], ["N", 0.1667, 0.1667, 0.1274], ["N", 0.3333, 0.5, 0.1274], ["N", 0.5, 0.8333, 0.1274], ["N", 0.5, 0.3333, 0.1274], ["N", 0.6667, 0.6667, 0.1274], ["N", 0.8333, 1.0, 0.1274], ["N", 0.6667, 0.1667, 0.1274], ["N", 0.8333, 0.5, 0.1274], ["N", 0.0, 0.8333, 0.1274], ["N", 1.0, 0.3333, 0.1274], ["Ga", 0.1667, 0.6667, 0.1701], ["Ga", 0.3333, 1.0, 0.1701], ["Ga", 0.1667, 0.1667, 0.1701], ["Ga", 0.3333, 0.5, 0.1701], ["Ga", 0.5, 0.8333, 0.1701], ["Ga", 0.5, 0.3333, 0.1701], ["Ga", 0.6667, 0.6667, 0.1701], ["Ga", 0.8333, 1.0, 0.1701], ["Ga", 0.6667, 0.1667, 0.1701], ["Ga", 0.8333, 0.5, 0.1701], ["Ga", 0.0, 0.8333, 0.1701], ["Ga", 1.0, 0.3333, 0.1701], ["N", 0.0, 0.5, 0.1841], ["N", 0.1667, 0.8333, 0.1841], ["N", 0.0, 0.0, 0.1841], ["N", 0.1667, 0.3333, 0.1841], ["N", 0.3333, 0.6667, 0.1841], ["N", 0.3333, 0.1667, 0.1841], ["N", 0.5, 0.5, 0.1841], ["N", 0.6667, 0.8333, 0.1841], ["N", 0.5, 0.0, 0.1841], ["N", 0.6667, 0.3333, 0.1841], ["N", 0.8333, 0.6667, 0.1841], ["N", 0.8333, 0.1667, 0.1841], ["Ga", 0.0, 0.5, 0.2268], ["Ga", 0.1667, 0.8333, 0.2268], ["Ga", 0.0, 0.0, 0.2268], ["Ga", 0.1667, 0.3333, 0.2268], ["Ga", 0.3333, 0.6667, 0.2268], ["Ga", 0.3333, 0.1667, 0.2268], ["Ga", 0.5, 0.5, 0.2268], ["Ga", 0.6667, 0.8333, 0.2268], ["Ga", 0.5, 0.0, 0.2268], ["Ga", 0.6667, 0.3333, 0.2268], ["Ga", 0.8333, 0.6667, 0.2268], ["Ga", 0.8333, 0.1667, 0.2268], ["N", 0.1667, 0.6667, 0.2408], ["N", 0.3333, 1.0, 0.2408], ["N", 0.1667, 0.1667, 0.2408], ["N", 0.3333, 0.5, 0.2408], ["N", 0.5, 0.8333, 0.2408], ["N", 0.5, 0.3333, 0.2408], ["N", 0.6667, 0.6667, 0.2408], ["N", 0.8333, 1.0, 0.2408], ["N", 0.6667, 0.1667, 0.2408], ["N", 0.8333, 0.5, 0.2408], ["N", 0.0, 0.8333, 0.2408], ["N", 1.0, 0.3333, 0.2408], ["H", 0.3333, 1.0, 0.2631], ["H", 0.1667, 0.1667, 0.2631], ["H", 0.3333, 0.5, 0.2631], ["H", 0.5, 0.8333, 0.2631], ["H", 0.6667, 0.6667, 0.2631], ["H", 0.6667, 0.1667, 0.2631], ["H", 0.8333, 0.5, 0.2631], ["H", 0.0, 0.8333, 0.2631], ["H", 1.0, 0.3333, 0.2631], ["O", 0.6783, 0.0089, 0.7017], ["O", 0.2404, 0.4176, 0.7631], ["O", 0.4906, 0.5019, 0.654], ["N", 0.3327, 0.6784, 0.6538], ["O", 0.2122, 0.8889, 0.7631], ["Hf", 0.5062, 0.8451, 0.6794], ["O", 0.2323, 0.3175, 0.8466], ["Hf", 0.6725, 0.1716, 0.6796], ["O", 0.4922, 0.9793, 0.9623], ["O", 0.1814, 0.3398, 0.9593], ["N", 0.1667, 0.0078, 0.706], ["O", 0.337, 0.3446, 0.7031], ["O", 0.7075, 0.9285, 0.8158], ["Sr", 0.2935, 0.1619, 0.8201], ["O", 0.3404, 0.8358, 0.7041], ["O", 0.5269, 0.1489, 0.8873], ["Hf", 0.814, 0.9823, 0.7301], ["Hf", 0.1579, 0.1573, 0.6812], ["Hf", 0.9063, 0.9732, 0.8055], ["O", 0.8662, 0.0999, 0.7701], ["O", 0.6491, 0.8173, 0.6528], ["N", 0.4911, 0.6696, 0.7011], ["N", 0.8257, 0.8763, 0.8992], ["Hf", 0.336, 0.4791, 0.8749], ["O", 0.0544, 0.7184, 0.8774], ["Hf", 0.9789, 0.5054, 0.7298], ["O", 0.9571, 0.0442, 0.8514], ["Sr", 0.1163, 0.7398, 0.9309], ["Hf", 0.6537, 0.2278, 0.8461], ["O", 0.0929, 0.9654, 0.9097], ["Hf", 0.7871, 0.0379, 0.8878], ["O", 0.7085, 0.2303, 0.8022], ["O", 0.3277, 0.1941, 0.6532], ["N", 0.9112, 0.6052, 0.7579], ["O", 0.8132, 0.4476, 0.8419], ["N", 0.6666, 0.3098, 0.9528], ["Sr", 0.3943, 0.7127, 0.7494], ["Hf", 0.344, 0.0364, 0.7349], ["O", 0.5143, 0.0216, 0.8358], ["O", 0.0845, 0.1517, 0.7989], ["O", 0.1559, 0.5183, 0.7033], ["Hf", 0.989, 0.315, 0.6782], ["N", 0.8185, 0.8098, 0.7101], ["Hf", 0.7614, 0.6598, 0.7516], ["Hf", 0.507, 0.127, 0.9336], ["N", 0.3024, 0.3487, 0.9078], ["N", 0.5202, 0.6084, 0.8459], ["O", 0.0225, 0.518, 0.9571], ["O", 0.5353, 0.3207, 0.8391], ["Hf", 0.6474, 0.7038, 0.8844], ["O", 0.0196, 0.3735, 0.8198], ["O", 0.6645, 0.5053, 0.6982], ["Hf", 0.3263, 0.5151, 0.6769], ["Hf", 0.103, 0.6121, 0.8508], ["Hf", 0.8615, 0.4461, 0.7957], ["O", 0.1418, 0.4747, 0.8732], ["O", 0.6036, 0.8764, 0.8723], ["Hf", 0.6728, 0.5268, 0.8369], ["O", 0.0179, 0.9996, 0.6547], ["O", 0.1436, 0.8279, 0.6526], ["O", 0.8103, 0.7228, 0.8531], ["Hf", 0.662, 0.6798, 0.6813], ["N", 0.0079, 0.0505, 0.9596], ["N", 0.6765, 0.8436, 0.9581], ["N", 0.8305, 0.1913, 0.6532], ["N", 0.855, 0.6825, 0.955], ["O", 0.2313, 0.9941, 0.86], ["O", 0.3602, 0.2005, 0.7591], ["O", 0.9891, 0.1971, 0.8992], ["O", 0.6815, 0.055, 0.9205], ["Hf", 0.4996, 0.3256, 0.6771], ["O", 0.31, 0.7485, 0.8507], ["Hf", 0.0038, 0.8468, 0.6853], ["O", 0.5232, 0.0069, 0.6533], ["O", 0.3724, 0.8941, 0.9123], ["Hf", 0.1802, 0.1529, 0.9312], ["Hf", 0.0491, 0.2997, 0.7818], ["O", 0.5052, 0.0366, 0.7545], ["Hf", 0.3794, 0.3778, 0.7464], ["N", 0.163, 0.3357, 0.6558], ["Hf", 0.8603, 0.8675, 0.942], ["Hf", 0.6852, 0.5002, 0.9383], ["Hf", 0.6258, 0.0169, 0.7835], ["Hf", 0.3657, 0.4975, 0.9407], ["O", 0.0455, 0.6343, 0.8102], ["N", 0.4599, 0.6486, 0.9073], ["N", 0.8834, 0.8405, 0.7715], ["Hf", 0.0358, 0.2623, 0.8561], ["O", 0.7236, 0.5367, 0.7959], ["O", 0.498, 0.1786, 0.7024], ["N", 0.6565, 0.3314, 0.653], ["O", 0.8277, 0.6794, 0.6533], ["O", 0.0072, 0.5111, 0.652], ["Sr", 0.9298, 0.2824, 0.9419], ["Hf", 0.5125, 0.7918, 0.8336], ["Hf", 0.0392, 0.7869, 0.7844], ["O", 0.9963, 0.1671, 0.705], ["O", 0.037, 0.8949, 0.8204], ["Hf", 0.0064, 0.8875, 0.8687], ["O", 0.8132, 0.1951, 0.8598], ["N", 0.337, 0.1378, 0.9527], ["Hf", 0.8336, 0.5057, 0.6728], ["N", 0.526, 0.4961, 0.9597], ["N", 0.9434, 0.3799, 0.7631], ["N", 0.9973, 0.663, 0.6988], ["O", 0.4565, 0.8231, 0.7947], ["O", 0.549, 0.5496, 0.7545], ["Hf", 0.517, 0.8371, 0.9341], ["O", 0.3573, 0.6767, 0.9595], ["Hf", 0.1794, 0.7005, 0.6775], ["O", 0.6614, 0.5337, 0.8965], ["O", 0.6438, 0.8862, 0.7527], ["N", 0.8408, 0.3586, 0.701], ["Hf", 0.3774, 0.9551, 0.8706]]}, "structure_after_r2scan": {"lattice_angstrom": [[9.567, 5.524, 0.0], [-9.567, 5.524, 0.0], [0.0, 0.0, 45.796]], "sites_fractional": [["Ga", 0.9994, 0.5012, 0.611], ["Ga", 0.1614, 0.8354, 0.6125], ["Ga", 0.997, 0.0011, 0.6135], ["Ga", 0.1622, 0.334, 0.6137], ["Ga", 0.3299, 0.6699, 0.6125], ["Ga", 0.3283, 0.1695, 0.6127], ["Ga", 0.4949, 0.5008, 0.6122], ["Ga", 0.6629, 0.8352, 0.6125], ["Ga", 0.4995, 0.0033, 0.6124], ["Ga", 0.6617, 0.3315, 0.6122], ["Ga", 0.8301, 0.6709, 0.6118], ["Ga", 0.8285, 0.1692, 0.6131], ["N", 0.164, 0.6704, 0.5981], ["N", 0.3304, 0.0025, 0.5998], ["N", 0.1618, 0.1672, 0.5988], ["N", 0.3296, 0.5015, 0.5988], ["N", 0.4976, 0.8358, 0.5984], ["N", 0.4957, 0.335, 0.5985], ["N", 0.6623, 0.6673, 0.5988], ["N", 0.831, 0.0012, 0.5996], ["N", 0.6625, 0.1678, 0.5975], ["N", 0.8305, 0.5025, 0.5991], ["N", 0.996, 0.8357, 0.5984], ["N", 0.9979, 0.3346, 0.598], ["Ga", 0.1667, 0.6673, 0.5558], ["Ga", 0.3334, 0.0006, 0.5565], ["Ga", 0.1658, 0.1669, 0.5563], ["Ga", 0.3324, 0.4999, 0.5562], ["Ga", 0.4997, 0.8337, 0.556], ["Ga", 0.4994, 0.3335, 0.556], ["Ga", 0.6659, 0.6667, 0.556], ["Ga", 0.8334, 0.0005, 0.5566], ["Ga", 0.6664, 0.1667, 0.5557], ["Ga", 0.8329, 0.5002, 0.5561], ["Ga", 0.9997, 0.834, 0.5559], ["Ga", 0.0, 0.3331, 0.5559], ["N", 0.0, 0.5, 0.542], ["N", 0.1667, 0.8333, 0.542], ["N", 0.0, 0.0, 0.542], ["N", 0.1667, 0.3333, 0.542], ["N", 0.3333, 0.6667, 0.542], ["N", 0.3333, 0.1667, 0.542], ["N", 0.5, 0.5, 0.542], ["N", 0.6667, 0.8333, 0.542], ["N", 0.5, 0.0, 0.542], ["N", 0.6667, 0.3333, 0.542], ["N", 0.8333, 0.6667, 0.542], ["N", 0.8333, 0.1667, 0.542], ["Ga", 0.0, 0.5, 0.4992], ["Ga", 0.1667, 0.8333, 0.4992], ["Ga", 0.0, 0.0, 0.4992], ["Ga", 0.1667, 0.3333, 0.4992], ["Ga", 0.3333, 0.6667, 0.4992], ["Ga", 0.3333, 0.1667, 0.4992], ["Ga", 0.5, 0.5, 0.4992], ["Ga", 0.6667, 0.8333, 0.4992], ["Ga", 0.5, 0.0, 0.4992], ["Ga", 0.6667, 0.3333, 0.4992], ["Ga", 0.8333, 0.6667, 0.4992], ["Ga", 0.8333, 0.1667, 0.4992], ["N", 0.1667, 0.6667, 0.4853], ["N", 0.3333, 1.0, 0.4853], ["N", 0.1667, 0.1667, 0.4853], ["N", 0.3333, 0.5, 0.4853], ["N", 0.5, 0.8333, 0.4853], ["N", 0.5, 0.3333, 0.4853], ["N", 0.6667, 0.6667, 0.4853], ["N", 0.8333, 1.0, 0.4853], ["N", 0.6667, 0.1667, 0.4853], ["N", 0.8333, 0.5, 0.4853], ["N", 0.0, 0.8333, 0.4853], ["N", 1.0, 0.3333, 0.4853], ["Ga", 0.1667, 0.6667, 0.4425], ["Ga", 0.3333, 1.0, 0.4425], ["Ga", 0.1667, 0.1667, 0.4425], ["Ga", 0.3333, 0.5, 0.4425], ["Ga", 0.5, 0.8333, 0.4425], ["Ga", 0.5, 0.3333, 0.4425], ["Ga", 0.6667, 0.6667, 0.4425], ["Ga", 0.8333, 1.0, 0.4425], ["Ga", 0.6667, 0.1667, 0.4425], ["Ga", 0.8333, 0.5, 0.4425], ["Ga", 0.0, 0.8333, 0.4425], ["Ga", 1.0, 0.3333, 0.4425], ["N", 0.0, 0.5, 0.4286], ["N", 0.1667, 0.8333, 0.4286], ["N", 0.0, 0.0, 0.4286], ["N", 0.1667, 0.3333, 0.4286], ["N", 0.3333, 0.6667, 0.4286], ["N", 0.3333, 0.1667, 0.4286], ["N", 0.5, 0.5, 0.4286], ["N", 0.6667, 0.8333, 0.4286], ["N", 0.5, 0.0, 0.4286], ["N", 0.6667, 0.3333, 0.4286], ["N", 0.8333, 0.6667, 0.4286], ["N", 0.8333, 0.1667, 0.4286], ["Ga", 0.0, 0.5, 0.3858], ["Ga", 0.1667, 0.8333, 0.3858], ["Ga", 0.0, 0.0, 0.3858], ["Ga", 0.1667, 0.3333, 0.3858], ["Ga", 0.3333, 0.6667, 0.3858], ["Ga", 0.3333, 0.1667, 0.3858], ["Ga", 0.5, 0.5, 0.3858], ["Ga", 0.6667, 0.8333, 0.3858], ["Ga", 0.5, 0.0, 0.3858], ["Ga", 0.6667, 0.3333, 0.3858], ["Ga", 0.8333, 0.6667, 0.3858], ["Ga", 0.8333, 0.1667, 0.3858], ["N", 0.1667, 0.6667, 0.3718], ["N", 0.3333, 1.0, 0.3718], ["N", 0.1667, 0.1667, 0.3718], ["N", 0.3333, 0.5, 0.3718], ["N", 0.5, 0.8333, 0.3718], ["N", 0.5, 0.3333, 0.3718], ["N", 0.6667, 0.6667, 0.3718], ["N", 0.8333, 1.0, 0.3718], ["N", 0.6667, 0.1667, 0.3718], ["N", 0.8333, 0.5, 0.3718], ["N", 0.0, 0.8333, 0.3718], ["N", 1.0, 0.3333, 0.3718], ["H", 0.3333, 1.0, 0.3496], ["H", 0.1667, 0.1667, 0.3496], ["H", 0.3333, 0.5, 0.3496], ["H", 0.5, 0.8333, 0.3496], ["H", 0.6667, 0.6667, 0.3496], ["H", 0.6667, 0.1667, 0.3496], ["H", 0.8333, 0.5, 0.3496], ["H", 0.0, 0.8333, 0.3496], ["H", 1.0, 0.3333, 0.3496], ["Ga", 0.0017, 0.5032, 0.9962], ["Ga", 0.1698, 0.836, 0.0081], ["Ga", 0.0077, 0.0119, 0.9991], ["Ga", 0.1719, 0.3307, 0.0001], ["Ga", 0.3391, 0.667, 0.0], ["Ga", 0.3387, 0.1635, 0.9942], ["Ga", 0.5104, 0.497, 0.0007], ["Ga", 0.6677, 0.8283, 0.9988], ["Ga", 0.5012, 0.9923, 0.0017], ["Ga", 0.667, 0.3256, 0.9955], ["Ga", 0.8369, 0.6657, 0.9973], ["Ga", 0.8341, 0.1607, 0.0088], ["N", 0.1694, 0.6661, 0.0135], ["N", 0.3384, 0.0015, 0.0144], ["N", 0.1777, 0.1685, 0.014], ["N", 0.3385, 0.4996, 0.0138], ["N", 0.5033, 0.8295, 0.0153], ["N", 0.5027, 0.324, 0.0132], ["N", 0.6737, 0.6664, 0.0147], ["N", 0.8348, 0.9953, 0.0157], ["N", 0.6673, 0.1636, 0.014], ["N", 0.8336, 0.4961, 0.0122], ["N", 0.0018, 0.8366, 0.0135], ["N", 0.0023, 0.3337, 0.0129], ["Ga", 0.167, 0.6646, 0.0569], ["Ga", 0.3355, 0.0034, 0.0572], ["Ga", 0.1694, 0.167, 0.056], ["Ga", 0.335, 0.5001, 0.0562], ["Ga", 0.5009, 0.8324, 0.0569], ["Ga", 0.4999, 0.3311, 0.0554], ["Ga", 0.6676, 0.6665, 0.0563], ["Ga", 0.833, 0.9967, 0.0578], ["Ga", 0.665, 0.1677, 0.0572], ["Ga", 0.8323, 0.4992, 0.0549], ["Ga", 0.9972, 0.8331, 0.0567], ["Ga", 0.0026, 0.336, 0.0567], ["N", 0.0, 0.5, 0.0707], ["N", 0.1667, 0.8333, 0.0707], ["N", 0.0, 0.0, 0.0707], ["N", 0.1667, 0.3333, 0.0707], ["N", 0.3333, 0.6667, 0.0707], ["N", 0.3333, 0.1667, 0.0707], ["N", 0.5, 0.5, 0.0707], ["N", 0.6667, 0.8333, 0.0707], ["N", 0.5, 0.0, 0.0707], ["N", 0.6667, 0.3333, 0.0707], ["N", 0.8333, 0.6667, 0.0707], ["N", 0.8333, 0.1667, 0.0707], ["Ga", 0.0, 0.5, 0.1134], ["Ga", 0.1667, 0.8333, 0.1134], ["Ga", 0.0, 0.0, 0.1134], ["Ga", 0.1667, 0.3333, 0.1134], ["Ga", 0.3333, 0.6667, 0.1134], ["Ga", 0.3333, 0.1667, 0.1134], ["Ga", 0.5, 0.5, 0.1134], ["Ga", 0.6667, 0.8333, 0.1134], ["Ga", 0.5, 0.0, 0.1134], ["Ga", 0.6667, 0.3333, 0.1134], ["Ga", 0.8333, 0.6667, 0.1134], ["Ga", 0.8333, 0.1667, 0.1134], ["N", 0.1667, 0.6667, 0.1274], ["N", 0.3333, 1.0, 0.1274], ["N", 0.1667, 0.1667, 0.1274], ["N", 0.3333, 0.5, 0.1274], ["N", 0.5, 0.8333, 0.1274], ["N", 0.5, 0.3333, 0.1274], ["N", 0.6667, 0.6667, 0.1274], ["N", 0.8333, 1.0, 0.1274], ["N", 0.6667, 0.1667, 0.1274], ["N", 0.8333, 0.5, 0.1274], ["N", 0.0, 0.8333, 0.1274], ["N", 1.0, 0.3333, 0.1274], ["Ga", 0.1667, 0.6667, 0.1701], ["Ga", 0.3333, 1.0, 0.1701], ["Ga", 0.1667, 0.1667, 0.1701], ["Ga", 0.3333, 0.5, 0.1701], ["Ga", 0.5, 0.8333, 0.1701], ["Ga", 0.5, 0.3333, 0.1701], ["Ga", 0.6667, 0.6667, 0.1701], ["Ga", 0.8333, 1.0, 0.1701], ["Ga", 0.6667, 0.1667, 0.1701], ["Ga", 0.8333, 0.5, 0.1701], ["Ga", 0.0, 0.8333, 0.1701], ["Ga", 1.0, 0.3333, 0.1701], ["N", 0.0, 0.5, 0.1841], ["N", 0.1667, 0.8333, 0.1841], ["N", 0.0, 0.0, 0.1841], ["N", 0.1667, 0.3333, 0.1841], ["N", 0.3333, 0.6667, 0.1841], ["N", 0.3333, 0.1667, 0.1841], ["N", 0.5, 0.5, 0.1841], ["N", 0.6667, 0.8333, 0.1841], ["N", 0.5, 0.0, 0.1841], ["N", 0.6667, 0.3333, 0.1841], ["N", 0.8333, 0.6667, 0.1841], ["N", 0.8333, 0.1667, 0.1841], ["Ga", 0.0, 0.5, 0.2268], ["Ga", 0.1667, 0.8333, 0.2268], ["Ga", 0.0, 0.0, 0.2268], ["Ga", 0.1667, 0.3333, 0.2268], ["Ga", 0.3333, 0.6667, 0.2268], ["Ga", 0.3333, 0.1667, 0.2268], ["Ga", 0.5, 0.5, 0.2268], ["Ga", 0.6667, 0.8333, 0.2268], ["Ga", 0.5, 0.0, 0.2268], ["Ga", 0.6667, 0.3333, 0.2268], ["Ga", 0.8333, 0.6667, 0.2268], ["Ga", 0.8333, 0.1667, 0.2268], ["N", 0.1667, 0.6667, 0.2408], ["N", 0.3333, 1.0, 0.2408], ["N", 0.1667, 0.1667, 0.2408], ["N", 0.3333, 0.5, 0.2408], ["N", 0.5, 0.8333, 0.2408], ["N", 0.5, 0.3333, 0.2408], ["N", 0.6667, 0.6667, 0.2408], ["N", 0.8333, 1.0, 0.2408], ["N", 0.6667, 0.1667, 0.2408], ["N", 0.8333, 0.5, 0.2408], ["N", 0.0, 0.8333, 0.2408], ["N", 1.0, 0.3333, 0.2408], ["H", 0.3333, 1.0, 0.2631], ["H", 0.1667, 0.1667, 0.2631], ["H", 0.3333, 0.5, 0.2631], ["H", 0.5, 0.8333, 0.2631], ["H", 0.6667, 0.6667, 0.2631], ["H", 0.6667, 0.1667, 0.2631], ["H", 0.8333, 0.5, 0.2631], ["H", 0.0, 0.8333, 0.2631], ["H", 1.0, 0.3333, 0.2631], ["O", 0.6681, 0.0064, 0.7015], ["O", 0.2338, 0.4119, 0.7634], ["O", 0.4854, 0.5003, 0.6541], ["N", 0.3253, 0.6767, 0.6538], ["O", 0.1904, 0.8819, 0.7618], ["Hf", 0.4999, 0.8446, 0.679], ["O", 0.228, 0.3016, 0.8501], ["Hf", 0.6636, 0.1691, 0.6803], ["O", 0.4891, 0.9727, 0.9623], ["O", 0.1783, 0.3361, 0.9602], ["N", 0.1565, 0.0067, 0.7056], ["O", 0.3289, 0.3425, 0.7031], ["O", 0.6924, 0.9174, 0.8149], ["Sr", 0.2775, 0.148, 0.8219], ["O", 0.3354, 0.835, 0.7039], ["O", 0.521, 0.1351, 0.8864], ["Hf", 0.813, 0.9861, 0.7294], ["Hf", 0.1503, 0.1547, 0.6806], ["Hf", 0.8888, 0.963, 0.8053], ["O", 0.9267, 0.0921, 0.7655], ["O", 0.6446, 0.816, 0.6528], ["N", 0.4861, 0.6697, 0.7005], ["N", 0.8096, 0.8562, 0.8995], ["Hf", 0.319, 0.465, 0.8763], ["O", 0.0389, 0.697, 0.8773], ["Hf", 0.9736, 0.4952, 0.7305], ["O", 0.9266, 0.0125, 0.853], ["Sr", 0.1116, 0.7336, 0.9297], ["Hf", 0.645, 0.218, 0.8466], ["O", 0.0771, 0.9503, 0.9102], ["Hf", 0.7808, 0.0233, 0.8867], ["O", 0.6985, 0.2178, 0.8025], ["O", 0.3228, 0.1937, 0.653], ["N", 0.9051, 0.5907, 0.7591], ["O", 0.7979, 0.4332, 0.842], ["N", 0.6628, 0.3003, 0.9532], ["Sr", 0.4049, 0.7154, 0.7489], ["Hf", 0.3262, 0.0301, 0.735], ["O", 0.4998, 0.0124, 0.8334], ["O", 0.0491, 0.1659, 0.8121], ["O", 0.152, 0.5152, 0.7032], ["Hf", 0.9815, 0.3132, 0.6769], ["N", 0.8125, 0.8086, 0.7108], ["Hf", 0.7507, 0.6403, 0.7523], ["Hf", 0.5056, 0.117, 0.933], ["N", 0.296, 0.3409, 0.9097], ["N", 0.5068, 0.5901, 0.8462], ["O", 0.0208, 0.5142, 0.9571], ["O", 0.5213, 0.3048, 0.8386], ["Hf", 0.6363, 0.6841, 0.8845], ["O", 0.0157, 0.3852, 0.8197], ["O", 0.6584, 0.5032, 0.6988], ["Hf", 0.3196, 0.5133, 0.6771], ["Hf", 0.0897, 0.5921, 0.8505], ["Hf", 0.8552, 0.4356, 0.7958], ["O", 0.1246, 0.4538, 0.8737], ["O", 0.5919, 0.8631, 0.8715], ["Hf", 0.6576, 0.5097, 0.8353], ["O", 0.0129, 0.9961, 0.6543], ["O", 0.1374, 0.8231, 0.6526], ["O", 0.7995, 0.7055, 0.8522], ["Hf", 0.6569, 0.6792, 0.6817], ["N", 0.0025, 0.0477, 0.9596], ["N", 0.6746, 0.8363, 0.9584], ["N", 0.8202, 0.1895, 0.6529], ["N", 0.8521, 0.6766, 0.9556], ["O", 0.2203, 0.974, 0.8611], ["O", 0.342, 0.1926, 0.7599], ["O", 0.9829, 0.1784, 0.8975], ["O", 0.6728, 0.0431, 0.9197], ["Hf", 0.4924, 0.3237, 0.6776], ["O", 0.2998, 0.7311, 0.8515], ["Hf", 0.9943, 0.8429, 0.6861], ["O", 0.5164, 0.0061, 0.6529], ["O", 0.3669, 0.8844, 0.9122], ["Hf", 0.1739, 0.1415, 0.9309], ["Hf", 0.045, 0.2953, 0.7813], ["O", 0.4759, 0.021, 0.7568], ["Hf", 0.3703, 0.3717, 0.7464], ["N", 0.1579, 0.3354, 0.6552], ["Hf", 0.8576, 0.8605, 0.9418], ["Hf", 0.6849, 0.492, 0.9389], ["Hf", 0.5863, 0.0057, 0.7881], ["Hf", 0.3649, 0.4904, 0.9418], ["O", 0.0306, 0.6296, 0.8115], ["N", 0.4538, 0.6385, 0.9081], ["N", 0.86, 0.8119, 0.7744], ["Hf", 0.0243, 0.2444, 0.8529], ["O", 0.704, 0.5106, 0.7943], ["O", 0.4899, 0.1769, 0.703], ["N", 0.6498, 0.3313, 0.6534], ["O", 0.8218, 0.677, 0.6534], ["O", 0.9995, 0.5086, 0.6521], ["Sr", 0.9387, 0.2837, 0.9387], ["Hf", 0.4996, 0.7694, 0.834], ["Hf", 0.0264, 0.7779, 0.7856], ["O", 0.9864, 0.1634, 0.7029], ["O", 0.0351, 0.903, 0.8196], ["Hf", 0.9898, 0.8697, 0.8683], ["O", 0.804, 0.1823, 0.859], ["N", 0.3316, 0.1262, 0.9526], ["Hf", 0.8273, 0.5041, 0.6737], ["N", 0.5268, 0.4876, 0.9603], ["N", 0.9262, 0.3582, 0.7627], ["N", 0.9901, 0.659, 0.6997], ["O", 0.4333, 0.8003, 0.7958], ["O", 0.537, 0.5459, 0.7546], ["Hf", 0.5146, 0.8285, 0.9337], ["O", 0.3564, 0.6712, 0.9598], ["Hf", 0.1727, 0.6989, 0.6782], ["O", 0.6544, 0.5194, 0.8977], ["O", 0.6541, 0.9207, 0.7559], ["N", 0.8339, 0.3538, 0.7011], ["Hf", 0.3698, 0.9387, 0.8701]]}, "definitions": "The barrier for holes is the channel's valence edge less the insulator's, and that for electrons is the insulator's conduction edge less the channel's. By our own rule, the glass's valence edge passes over one filled level for every 20 anions, which in oxides usually puts it 0.2 to 0.7 eV under the highest, and with nitrogen can put it further. Its conduction edge passes over up to as many empty levels that are spread over fewer than ten atoms.", "run_times": ["r²SCAN and HSE06 on the channel's crystal (4 atoms): 11 s on 16 vCPUs (Intel Xeon).", "melt, quench and vibrations of the glass with PET-MAD, 6 runs (106 atoms): 1,792 to 1,857 s each on 4 vCPUs (AMD EPYC).", "r²SCAN relaxation of the glass in the DFT code, 6 runs (106 atoms): 290 to 1,511 s each on 16 vCPUs (AMD EPYC, Intel Xeon).", "levels of the glass in the DFT code, once with HSE06 and twice with dielectric-dependent PBE0, 6 runs (106 atoms): 630 to 1,438 s each on 16 vCPUs (AMD EPYC, Intel Xeon).", "melt and quench of the insulator on the channel with PET-MAD, 10 runs (282 atoms): 533 to 1,415 s each on 16 vCPUs (AMD EPYC, Intel Xeon).", "r²SCAN relaxation of the stack in the DFT code, 10 runs (372 atoms): 473 to 974 s each on 16 vCPUs (AMD EPYC, Intel Xeon)."]}